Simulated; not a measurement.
{"formula": "Cs4Bi2CdCl12", "space_group": "R-3m", "property": "Bader charges", "method": {"name": "r²SCAN+rVV10, with Bader's analysis of the density", "program": "our DFT code", "known_error": "In our tests on over 100 crystals, our DFT code's and VASP's mean charges of an element differed by 0.01 e in the median, and by about 0.3 e at most, in perchlorates, where our DFT code's match a calculation with all the electrons."}, "notes": ["Sites are numbered by element in the order of the structure's list, and are given only where an element's atoms differ by 0.05 e or more.", "A Bader charge is not an oxidation state: in a salt it's usually smaller, and in an alloy it also counts how the atoms share the space.", "Our own script averages the atoms' charges, and gives any maximum of the density on a bond between two like atoms of a non-metal or metalloid to those atoms.", "The values leave out spin–orbit coupling.", "The remaining notes are on the crystal's structure and ground state.", "Without spin–orbit coupling, the gap in r²SCAN+rVV10 of a compound of Pb, Bi or Po can be far wider than the real one, as it is in PbTe and Bi₂Te₃.", "With spin–orbit coupling a gap in r²SCAN+rVV10 is usually too narrow, so it needn't be nearer the real one than the gap without."], "values": {"mean_charges_e": {"Cs": 0.89, "Bi": 1.72, "Cd": 1.23, "Cl": -0.68}, "charges_of_unlike_sites_e": {"Cl1": -0.72, "Cl2": -0.65}, "mean_basin_volumes_Å3": {"Cs": 38.7, "Bi": 19.9, "Cd": 15.2, "Cl": 32.9}}, "structure": {"cell": {"a": 7.524, "c": 37.013}, "sites": [["Cs", "6c", 0, 0, 0.1258], ["Cs", "6c", 0, 0, 0.3765], ["Bi", "6c", 0, 0, 0.2454], ["Cd", "3a", 0, 0, 0], ["Cl", "18h", 0.1624, 0.8376, 0.9595], ["Cl", "18h", 0.166, 0.834, 0.2073]], "relaxed_in": "r²SCAN+rVV10", "starting_structure": "a calculated one from the Open Quantum Materials Database"}, "ground_state": {"method": "r²SCAN+rVV10", "program": "our DFT code", "energy_above_hull_meV_per_atom": 0, "magnetic_order": "none"}, "run_times": {"this_property": ["Our DFT code, r²SCAN+rVV10 single point with Bader charges (19 atoms, 64 k-points): 29 s on 4 vCPUs (AMD EPYC)."]}}